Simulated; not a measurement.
{"formula": "Tl2Cr2O7", "space_group": "P-1", "property": "band gap under pressure", "method": {"name": "r²SCAN, from cells of slightly less and more volume with the shape and atoms relaxed, at 0 K", "program": "dft", "known_error": "In our tests of r²SCAN on nine mostly stiff crystals without moments, the gap's dE/d ln V was on average 1.0 eV from the measured one and its dE/dP 7 meV per GPa, though a soft crystal's error per GPa can be many times that."}, "notes": ["The slopes leave out spin–orbit coupling, which can change them.", "The remaining notes are on the crystal's structure and ground state.", "The gap in r²SCAN is typically 20 to 30% too narrow, by our tests."], "structure": {"cell": {"a": 7.302, "b": 7.454, "c": 7.689, "alpha": 109.15, "beta": 91.57, "gamma": 109.14}, "sites": [["Tl", "2i", 0.1204, 0.0077, 0.2539], ["Tl", "2i", 0.3098, 0.5848, 0.7331], ["Cr", "2i", 0.1973, 0.5149, 0.247], ["Cr", "2i", 0.4205, 0.1243, 0.7785], ["O", "2i", 0.025, 0.3291, 0.0949], ["O", "2i", 0.1006, 0.6575, 0.3887], ["O", "2i", 0.2652, 0.1551, 0.6473], ["O", "2i", 0.3117, 0.425, 0.3618], ["O", "2i", 0.3249, 0.0871, 0.9549], ["O", "2i", 0.365, 0.6533, 0.1344], ["O", "2i", 0.4816, 0.9338, 0.6656]], "relaxed_in": "r²SCAN", "starting_structure": "a measured one from the Crystallography Open Database"}, "values": {"gap_slope_with_pressure_meV_per_GPa": -169, "gap_slope_with_log_volume_eV": 3.33, "least_direct_gap_slope_with_log_volume_eV": 3.3, "hydrostatic_bulk_modulus_GPa": 19.7}, "ground_state": {"method": "r²SCAN", "program": "dft", "energy_above_hull_meV_per_atom": 0, "band_gap_eV": 2.28, "band_gap_with_spin_orbit_eV": 2.26, "magnetic_order": "none"}, "notes_on_the_results": {"notes": ["With 2% less and more volume (steps of 0.02 in ln V), and the shape and atoms relaxed, the pressure changes by +0.42 and −0.37 GPa, which is a bulk modulus of 19.7 GPa. Each 1% of volume changes a by 0.30%, b by 0.46% and c by 0.19%, and the angles too.", "The r²SCAN gap changes by −70 meV when squeezed and by +63 meV when stretched, so dE/d ln V is 3.33 eV and dE/dP is −168.8 meV per GPa.", "The least direct gap changes by −68 meV when squeezed and by +64 meV when stretched, so its dE/d ln V is 3.30 eV and its dE/dP is −167.6 meV per GPa."]}, "run_times": {"this_property": ["r²SCAN relaxation in a fixed cell, 11 runs (22 atoms, 120 k-points): from 21 s (1 step) to 58 s (6 steps) on 16 vCPUs (AMD EPYC), summing to 7.5 min.", "r²SCAN single point with band energies, 3 runs (22 atoms, bands at 56 k-points): from 13 s to 16 s (both of those: 36 k-points) on 16 vCPUs (AMD EPYC), summing to 42 s.", "Together these used 2.2 vCPU-hours."]}}